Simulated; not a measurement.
{"formula": "Hf3Se2", "space_group": "I4/mmm", "property": "electron–phonon coupling and superconductivity", "method": {"name": "Harmonic phonons and their coupling to the electrons by linear response in PBEsol, with spin–orbit coupling, and then the isotropic Eliashberg equations, with an assumed μ* of 0.13, the conventional value (arXiv:cond-mat/9604124), which we take at the phonons' root mean square energy", "program": "dft", "known_error": "In our tests on 11 heavy superconductors it gave 0.4 to 3.4 times the measured transition temperatures, and typically 0.8 times."}, "notes": ["The mesh of phonons stands for a supercell 15 Å wide. The electrons' smearing of 0.4 eV, with which the phonons were calculated, can hide a weak charge-density wave. For the sums over the Fermi surface, the phonons and their coupling were interpolated onto a much denser mesh.", "A transition temperature of zero means that none was found down to 0.1 K.", "It's in PBEsol since we don't run r²SCAN's linear response with spin–orbit coupling."], "caution": "Some of these results are doubtful; see the notes after them.", "values": {"electron_phonon_coupling_lambda": 0.29, "lambda_by_the_element_that_moves": {"Hf": 0.23, "Se": 0.06}, "three_lowest_branches_share_of_lambda_percent": 54, "most_strongly_coupled_share_of_the_zone_that_gives_half_of_lambda_percent": 36, "superconducting_temperature_K": 0.0, "superconducting_temperature_at_other_mu_star_K": {"0.10": 0, "0.16": 0}, "superconducting_temperature_anisotropic_K": 0.0, "sommerfeld_coefficient_with_phonon_enhancement_mJ_per_K2_per_mol_of_formula_units": 5.0, "states_of_both_spins_at_fermi_level_per_eV_per_atom": 0.33, "plasma_energy_eV": 3.5, "root_mean_square_fermi_speed_1e6_m_per_s": 0.55, "coupling_weighted_logarithmic_mean_phonon_energy_meV": 11, "coupling_weighted_root_mean_square_phonon_energy_meV": 13, "lambda_times_mean_square_phonon_energy_meV2": 51, "phonon_energy_below_which_half_of_lambda_lies_meV": 10, "highest_phonon_energy_meV": 27}, "structure": {"cell": {"a": 3.542, "c": 16.819}, "sites": [["Hf", "2a", 0, 0, 0], ["Hf", "4e", 0, 0, 0.393], ["Se", "4e", 0, 0, 0.1692]], "relaxed_in": "r²SCAN+rVV10", "starting_structure": "a calculated one from the Alexandria database"}, "ground_state": {"method": "r²SCAN+rVV10", "program": "dft", "energy_above_hull_meV_per_atom": 39, "magnetic_order": "none"}, "notes_on_the_results": {"notes": ["The values aren't for the structure given, but for the one to which it relaxes again in PBEsol without dispersion forces or spin–orbit coupling, where its volume is 3.0% smaller.", "With an eighth of the points on the mesh for the Fermi surface, λ comes out 1% higher. The full mesh's density of states is within 3% of the converged one. The phonons' own mesh wasn't refined. The phonons were calculated directly at none of the wavevectors that would double the primitive cell, so an instability there could be missed."]}, "run_times": {"this_property": ["PBEsol single point (5 atoms, 100 k-points): 4 s on 4 vCPUs (AMD EPYC).", "PBEsol relaxation, 2 runs (5 atoms): 15 s (800 k-points, 5 steps) and 16 s (512 k-points, 8 steps) on 4 vCPUs (AMD EPYC).", "PBEsol+SOC DFPT electron–phonon coupling with its ground state, Boltzmann resistivity and Eliashberg equations (5 atoms, 200 k-points, 25-point q-mesh, 5,400-point fine k- and q-mesh): 25 min on 60 vCPUs (AMD EPYC).", "Together these used 25 vCPU-hours."]}}